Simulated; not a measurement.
{"formula": "CuC5NH5Cl3", "space_group": "P-1", "property": "relaxed structure and formation energy", "method": {"name": "r²SCAN+rVV10", "program": "dft", "known_error": "On molecular and organic crystals with hydrogen in our tests, none with a Hubbard U, it put 14 formation energies 0.1 eV per atom below their measured enthalpies, and made volumes 5% too small, on average. Its competing phases and elements may have used any of our builds. Put on one zero, their energies agreed within 0.13 meV per atom in nine of ten, but about one magnetic run in fifty ended in another state."}, "notes": ["The hull is built from a list of measured and predicted phases of these elements, in the same method. Most of those were relaxed by a learned potential and then loosely by DFT, which in a few left the potential's cell as it was.", "In our tests the cohesive energies of 22 transition metals missed by 0.4 eV per atom on average, and a compound carries its elements' errors in proportion.", "The formation energy leaves out zero-point energy, which matters with so much hydrogen, and in our tests those of compounds rich in N–H bonds lay 0.06 to 0.19 eV per atom below their measured enthalpies.", "The cohesive energy is relative to free atoms, and not to free molecules.", "An organic compound can lie far above the hull and still keep, since its bonds change only over high barriers.", "A label such as H1 counts that element's sites, in the structure's order.", "The formation energy is relative to N₂ molecules, H₂ molecules, fcc Cu, graphite and Cl₂ molecules.", "Our list of phases has no other structure of this formula, so none was compared.", "r²SCAN binds monovalent Cu in halides too weakly against divalent Cu and the metal, by 0.3 to 0.5 eV for each Cu atom in our tests against measurement. So it makes the real CuCl, CuBr and CuI unstable, and halides with less Cu too stable.", "Without a U, the gap in r²SCAN+rVV10 of a compound with moments on an open d shell can be several times too narrow.", "r²SCAN+rVV10 can choose the wrong magnetic order, or give one to a crystal that really has none."], "caution": "Some of these results are doubtful; see the notes after them.", "structure": {"cell": {"a": 3.804, "b": 9.935, "c": 10.592, "alpha": 114.39, "beta": 95.23, "gamma": 94.19}, "sites": [["N", "2i", 0.1382, 0.3123, 0.1811], ["H", "2i", 0.0453, 0.8666, 0.0082], ["H", "2i", 0.0369, 0.2547, 0.2343], ["H", "2i", 0.2108, 0.2559, 0.8549], ["H", "2i", 0.3313, 0.4932, 0.367], ["H", "2i", 0.4018, 0.3644, 0.7511], ["Cu", "2i", 0.3363, 0.9023, 0.589], ["C", "2i", 0.0997, 0.2442, 0.0413], ["C", "2i", 0.2432, 0.316, 0.9675], ["C", "2i", 0.3141, 0.4488, 0.2544], ["C", "2i", 0.4245, 0.46, 0.0387], ["C", "2i", 0.4596, 0.5257, 0.1852], ["Cl", "2i", 0.0965, 0.2898, 0.473], ["Cl", "2i", 0.2656, 0.8904, 0.3652], ["Cl", "2i", 0.4044, 0.9459, 0.815]], "relaxed_in": "r²SCAN+rVV10", "before_relaxation": {"source": "a measured one from the Crystallography Open Database", "space_group": "P-1", "cell": {"a": 3.916, "b": 10.021, "c": 10.698, "alpha": 113.92, "beta": 95.16, "gamma": 96.06}, "sites": [["N", "2i", 0.1434, 0.3111, 0.1803], ["H", "2i", 0.0176, 0.8521, 0.0037], ["H", "2i", 0.0541, 0.2647, 0.2248], ["H", "2i", 0.2233, 0.2689, 0.8737], ["H", "2i", 0.3381, 0.491, 0.3477], ["H", "2i", 0.4213, 0.3797, 0.7682], ["Cu", "2i", 0.3311, 0.9035, 0.5887], ["C", "2i", 0.1043, 0.2434, 0.0427], ["C", "2i", 0.2463, 0.3161, 0.9696], ["C", "2i", 0.315, 0.4477, 0.2517], ["C", "2i", 0.4231, 0.4594, 0.0387], ["C", "2i", 0.4586, 0.5249, 0.1825], ["Cl", "2i", 0.1004, 0.2889, 0.4721], ["Cl", "2i", 0.2599, 0.8912, 0.3668], ["Cl", "2i", 0.4034, 0.9451, 0.8119]]}}, "values": {"formation_energy_eV_per_atom": -0.309, "energy_above_hull_meV_per_atom": 156, "cohesive_energy_eV_per_atom": 4.51, "band_gap_eV": 1.32, "gap_is_direct": false, "least_direct_gap_eV": 1.37, "density_g_per_cm3": 2.3, "volume_Å3_per_atom": 12.01, "magnetic_order": "antiferromagnetic", "kind_of_order_is_decided_in_this_method": true, "net_moment_μB_per_formula_unit": 0.0, "dimensions_of_bonding": 0, "is_polar": false, "nearest_neighbours_Å": {"N–H": 1.03, "H–C": 1.08, "C–C": 1.38, "Cu–Cl": 2.24}, "neighbours": {"N": "1 H at 1.03 Å and 2 C at 1.34 Å (C–N–C 123°)", "H1, H3, H4 and H5": "1 C at 1.08 Å", "H2": "1 N at 1.03 Å, facing 1 Cl at 2.36 Å (N–H···Cl 137°)", "Cu": "6 Cl (4 at 2.24 to 2.31 and 2 at 2.92 to 3.13 Å) [CuCl₆ octahedron, uneven bonds, angles 83 to 94°]", "C1 and C3": "1 H at 1.08 Å, 1 N at 1.34 Å and 1 C at 1.38 Å (N–C–C 120°)", "C2 and C5": "1 H at 1.08 Å and 2 C at 1.38 to 1.40 Å (C–C–C 120°)", "C4": "3 C (2 at 1.40 and 1 at 1.48 Å)", "Cl1": "2 Cu at 2.26 and 2.92 Å (94° apart)", "Cl2": "3 Cu (2 at 2.31 and 1 at 3.13 Å, the nearest two 97° apart)", "Cl3": "1 Cu at 2.24 Å"}, "shortest_distances_of_other_pairs_Å": {"Cu–Cu": 3.46}, "lowest_mixture_of_other_formulas": [{"formula": "NH4Cl", "space_group": "P-43m", "share_of_atoms": 0.4, "formation_energy_eV_per_atom": -0.706, "structure_is_from": "the Materials Project"}, {"formula": "C", "share_of_atoms": 0.317}, {"formula": "CuCl2", "space_group": "C2/m", "share_of_atoms": 0.2, "formation_energy_eV_per_atom": -0.804, "structure_is_from": "the Materials Project"}, {"formula": "CH4", "space_group": "I-43m", "share_of_atoms": 0.083, "formation_energy_eV_per_atom": -0.258, "structure_is_from": "the Materials Project"}], "energy_above_that_mixture_meV_per_atom": 156}, "measured": ["Measured at an unlisted temperature: a = 3.916 Å, b = 10.021 Å, c = 10.698 Å, α = 113.92°, β = 95.16° and γ = 96.06° (Acta Crystallographica E, 2001; COD 2200125). The relaxed volume is 4.5% smaller. In the measured cell, the relaxed fractional coordinates put every atom but H within 0.04 Å of its measured place, and every H within 0.21 Å. A measured place of H is often rough, above all where it was found with X-rays, which hardly see H and put it too near the atom that it is bonded to.", "Measured: volume 12.58 Å³/atom (293 K, diffraction)."], "notes_on_the_results": {"notes": ["DFT reaches this structure both by itself and after a learned potential has taken the relaxation's first steps. No distortion of lower symmetry was looked for, except any that an order of spins or orbitals brings, so the crystal may be unstable against one.", "Some of its opposed spins lie within one molecule or ion, so they may only be paired there, with no long-range order.", "Through its 6 Cl, Cu shares edges with 4 Cu. That count leaves out N and C.", "The strongest bonds, judged by their lengths, form separate C₁₀H₁₀N₂ and Cu₂Cl₆ groups, and the shortest contact between those is H–Cl at 2.36 Å. Between atoms other than H it is Cu–Cl at 2.92 Å.", "The band gap is indirect, from the zone-boundary point k = (0, 0.5, −0.5) to the zone-boundary point k = (0.5, 0, 0). The least direct gap lies at Γ. Here k is in the reciprocal axes of the conventional cell."]}, "run_times": {"relaxation_and_ground_state": ["The learned potential PET-MAD, first guess at the structure, which DFT may not use (30 atoms): 26 s on 4 vCPUs (AMD EPYC).", "r²SCAN+rVV10 single point, 26 runs: from 5 s (30 atoms, 20 k-points, light settings) to 35 s (30 atoms, 160 k-points, spin-polarised) on 16 vCPUs (AMD EPYC), summing to 4.7 min.", "r²SCAN+rVV10 relaxation, 7 runs (spin-polarised): from 23 s (30 atoms, 24 k-points, 7 steps) to 74 s (30 atoms, 72 k-points, 10 steps) on 16 vCPUs (AMD EPYC), summing to 6.0 min.", "r²SCAN+rVV10 single point with band energies, 2 runs (30 atoms, 144 k-points, spin-polarised): 85 s (bands at 116 k-points) and 1.9 min (bands at 54 k-points) on 16 vCPUs (AMD EPYC).", "Together these used 3.7 vCPU-hours."]}}